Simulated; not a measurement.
{"formula": "C18H18Bi2Br6S4", "space_group": "P-1", "property": "electric field gradients and quadrupole couplings", "method": {"name": "r²SCAN+rVV10", "program": "dft", "known_error": "In our tests on 74 crystals, 83 quadrupole couplings of various elements lay typically 10% from the measured ones, and within 25% four times in five, though small ones can be far off."}, "notes": ["The gradients are for atoms at rest. Vzz is the tensor's principal value of largest size. A coupling is the size of eQVzz/h, for the isotope's tabulated quadrupole moment Q (Stone, IAEA, INDC(NDS)-0833, 2021, and for Bi arXiv:2503.19488). A site's number counts its element's sites in the structure's order. The gradients are calculated with harder PAW data than usual, which can change the gradients at elements other than Bi by about a tenth.", "Spin–orbit coupling is left out, which can move the gradients at and beside Bi. In our tests it moved some heavy elements' by next to nothing, and Bi's in Bi₂Se₃ by over half.", "Our tests had no ²H. Where water or a CH₃, NH₃ or NH₄ group turns, a measured coupling is an average, and can be far smaller.", "The remaining notes are on the crystal's structure and ground state.", "Without spin–orbit coupling, the gap in r²SCAN+rVV10 of a compound of Pb, Bi or Po can be far wider than the real one, as it is in PbTe and Bi₂Te₃.", "With spin–orbit coupling a gap in r²SCAN+rVV10 is usually too narrow, so it needn't be nearer the real one than the gap without."], "caution": "Some of these results are doubtful; see the notes after them.", "values": {"sites": {"Bi": {"Vzz_1e21_V_per_m2": -12.0, "asymmetry": 0.14, "Vzz_axis": "towards a neighbouring Br", "isotope": "209Bi", "quadrupole_coupling_size_MHz": 122, "highest_NQR_line_MHz": 20.3}, "C1": {"Vzz_1e21_V_per_m2": -2.78, "asymmetry": 0.38}, "C2": {"Vzz_1e21_V_per_m2": 3.17, "asymmetry": 0.22}, "C3": {"Vzz_1e21_V_per_m2": -2.52, "asymmetry": 0.35}, "C4": {"Vzz_1e21_V_per_m2": 3.2, "asymmetry": 0.07}, "C5": {"Vzz_1e21_V_per_m2": 3.55, "asymmetry": 0.14}, "C6": {"Vzz_1e21_V_per_m2": 3.39, "asymmetry": 0.06}, "C7": {"Vzz_1e21_V_per_m2": 3.44, "asymmetry": 0.11}, "C8": {"Vzz_1e21_V_per_m2": 2.49, "asymmetry": 0.72}, "C9": {"Vzz_1e21_V_per_m2": -3.59, "asymmetry": 0.02}, "H1": {"Vzz_1e21_V_per_m2": 2.84, "asymmetry": 0.08, "isotope": "2H", "quadrupole_coupling_size_MHz": 0.197, "highest_NQR_line_MHz": 0.151}, "H2": {"Vzz_1e21_V_per_m2": 2.71, "asymmetry": 0.03, "isotope": "2H", "quadrupole_coupling_size_MHz": 0.187, "highest_NQR_line_MHz": 0.142}, "H3": {"Vzz_1e21_V_per_m2": 2.77, "asymmetry": 0.07, "isotope": "2H", "quadrupole_coupling_size_MHz": 0.191, "highest_NQR_line_MHz": 0.147}, "H4": {"Vzz_1e21_V_per_m2": 2.71, "asymmetry": 0.04, "isotope": "2H", "quadrupole_coupling_size_MHz": 0.187, "highest_NQR_line_MHz": 0.142}, "H5": {"Vzz_1e21_V_per_m2": 2.68, "asymmetry": 0.02, "isotope": "2H", "quadrupole_coupling_size_MHz": 0.185, "highest_NQR_line_MHz": 0.14}, "H6": {"Vzz_1e21_V_per_m2": 2.63, "asymmetry": 0.05, "isotope": "2H", "quadrupole_coupling_size_MHz": 0.182, "highest_NQR_line_MHz": 0.139}, "H7": {"Vzz_1e21_V_per_m2": 2.77, "asymmetry": 0.07, "isotope": "2H", "quadrupole_coupling_size_MHz": 0.191, "highest_NQR_line_MHz": 0.147}, "H8": {"Vzz_1e21_V_per_m2": 2.74, "asymmetry": 0.05, "isotope": "2H", "quadrupole_coupling_size_MHz": 0.189, "highest_NQR_line_MHz": 0.144}, "H9": {"Vzz_1e21_V_per_m2": 2.71, "asymmetry": 0.04, "isotope": "2H", "quadrupole_coupling_size_MHz": 0.187, "highest_NQR_line_MHz": 0.143}, "S1": {"Vzz_1e21_V_per_m2": -22.9, "asymmetry": 0.73, "isotope": "33S", "quadrupole_coupling_size_MHz": 38.4, "highest_NQR_line_MHz": 20.8}, "S2": {"Vzz_1e21_V_per_m2": -17.4, "asymmetry": 0.99, "isotope": "33S", "quadrupole_coupling_size_MHz": 29.2, "highest_NQR_line_MHz": 16.8}, "Br1": {"Vzz_1e21_V_per_m2": -23.3, "asymmetry": 0.84, "isotope": "79Br", "quadrupole_coupling_size_MHz": 174, "highest_NQR_line_MHz": 96.5}, "Br2": {"Vzz_1e21_V_per_m2": 32.0, "asymmetry": 0.04, "isotope": "79Br", "quadrupole_coupling_size_MHz": 239, "highest_NQR_line_MHz": 120}, "Br3": {"Vzz_1e21_V_per_m2": -22.3, "asymmetry": 0.62, "isotope": "79Br", "quadrupole_coupling_size_MHz": 167, "highest_NQR_line_MHz": 88.4}}}, "structure": {"cell": {"a": 6.908, "b": 9.369, "c": 11.502, "alpha": 90.81, "beta": 95.22, "gamma": 109.85}, "sites": [["Bi", "2i", 0.2014, 0.4535, 0.3925], ["C", "2i", 0.0111, 0.2019, 0.1506], ["C", "2i", 0.0657, 0.2294, 0.0372], ["C", "2i", 0.0952, 0.1104, 0.2201], ["C", "2i", 0.1951, 0.591, 0.888], ["C", "2i", 0.2084, 0.1734, 0.9951], ["C", "2i", 0.2383, 0.0541, 0.1778], ["C", "2i", 0.2433, 0.0235, 0.6507], ["C", "2i", 0.2984, 0.086, 0.0648], ["C", "2i", 0.4402, 0.0262, 0.0202], ["H", "2i", -0.003, 0.2946, 0.981], ["H", "2i", 0.0474, 0.5081, 0.905], ["H", "2i", 0.251, 0.1968, 0.9072], ["H", "2i", 0.2687, 0.1398, 0.6266], ["H", "2i", 0.2806, 0.6536, 0.9679], ["H", "2i", 0.2887, 0.535, 0.8474], ["H", "2i", 0.3013, 0.9834, 0.232], ["H", "2i", 0.3062, 1.0224, 0.7408], ["H", "2i", 0.3162, -0.0313, 0.5928], ["S", "2i", 0.0348, 0.0796, 0.3661], ["S", "2i", 0.1523, 0.7194, 0.7833], ["Br", "2i", 0.0139, 0.3393, 0.619], ["Br", "2i", 0.3914, 0.5876, 0.2058], ["Br", "2i", 0.4718, 0.6849, 0.5541]], "relaxed_in": "r²SCAN+rVV10", "starting_structure": "a measured one from the Crystallography Open Database"}, "ground_state": {"method": "r²SCAN+rVV10", "program": "dft", "energy_above_hull_meV_per_atom": 139, "magnetic_order": "none"}, "notes_on_the_results": {"notes": ["By Löwdin's projections, Bi's p orbital along the axis of Vzz holds 0.69 electrons, and the two across it 0.67 each on average. These counts move charge from anions to cations, so they compare only between sites with like neighbours, and to about 0.03 electron. In our tests an imbalance of under 0.2 electron followed the gradient poorly.", "Where the asymmetry is near 1, Vzz's sign and axis say little."]}, "run_times": {"this_property": ["r²SCAN+rVV10 single point with electric field gradients (48 atoms, 60 k-points, 800 eV cutoff): 78 s on 16 vCPUs (AMD EPYC).", "r²SCAN+rVV10 single point (48 atoms, 60 k-points): 34 s on 16 vCPUs (AMD EPYC).", "Together these used 30 vCPU-minutes."]}}